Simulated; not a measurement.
{"formula": "YFeGe3", "space_group": "Cmmm", "property": "altermagnetism and spin splitting", "method": {"name": "r²SCAN", "program": "dft", "known_error": "Its classing of a given order agreed with a second analysis for all 137 antiferromagnets in our tests, so it is as sure as the calculated order and structure."}, "notes": ["The remaining notes are on the crystal's structure and ground state.", "r²SCAN puts the magnetic metals Cr, Fe and Co too low in energy beside many of their compounds, so one that has been made can seem unstable, most of all where that element is among its competing phases.", "r²SCAN can give a metal moments that are too large, or that the real one lacks, and can choose the wrong order."], "caution": "The crystal's structure or ground state is in some doubt; see the notes after the results.", "values": {"is_altermagnet": false, "largest_spin_moment_within_a_sphere_μB": 1.66}, "structure": {"cell": {"a": 4.181, "b": 21.392, "c": 4.159}, "sites": [["Y", "4i", 0, 0.1705, 0], ["Fe", "4j", 0, 0.3938, 0.5], ["Ge", "4i", 0, 0.4418, 0], ["Ge", "4j", 0, 0.0586, 0.5], ["Ge", "4j", 0, 0.2849, 0.5]], "relaxed_in": "r²SCAN", "starting_structure": "a calculated one from the Alexandria database"}, "ground_state": {"method": "r²SCAN", "program": "dft", "energy_above_hull_meV_per_atom": 62, "magnetic_order": "antiferromagnetic"}, "notes_on_the_results": {"notes": ["In the calculated order, spins are parallel out to 4.18 Å, and opposed in all of the Fe–Fe pairs at 4.54 Å and in none at 5.90 Å. The real crystal's pattern can be another.", "It isn't an altermagnet, since a translation takes one spin's atoms to the other's, which makes the two spins' bands the same at every k-point. None of the orders that were searched is one.", "The remaining notes are on the crystal's structure and ground state.", "Against the structure on which the magnetic orders were first compared, the lowest one's relaxation strains the crystal by up to 1.7%."]}}